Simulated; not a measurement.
{"material": "amorphous SiO₂/largely crystalline HfO₂ with an oxide layer of 50% Ge and 50% Lu, at 10.9×10¹⁴ cations/cm²", "family": "thinner and thicker dipole layers between amorphous silica and largely crystalline hafnia", "design": {"dopant": "Ge", "codopant": "Lu", "share": 50, "cations": 12}, "added_cations_1e14_per_cm2": {"Ge": 5.44, "Lu": 5.44}, "method": "Learned potentials made this structure. NEP89 quenched the two films, and PET-MAD relaxed them, and then, with every mass set to 25 u, melted the middle of the stack at 5000 K, held it at 3200 K for 4.5 ps, cooled it to 1400 K in 9 ps and then to 100 K, and relaxed it. r²SCAN at 500 eV (PAW, Γ point, dipole correction) then relaxed it for up to 12 steps, towards 0.12 eV/Å. Atoms tagged 0 stayed where the potentials put them, and those tagged 2 moved as one body. The undoped stacks' and crystalline oxides' values were calculated beforehand in the DFT code, with the same PAW files. A threshold shift is the vacuum step of a blank, which is the same stack with a layer of HfO₂, less this stack's. The blank's layer has as many cations as this one. What HSE06 adds to the blank is taken from a blank with eight. No cell was tested for whether bonds still join the silica to the hafnia.", "check_against_measurements": "At this dose the method failed its check. With La, Al and Y, mean shifts from the blank were 0.37 V off, where predicting no shift gives 0.29, though the three came out in the measured order. From the stack with no layer, which wasn't the check's zero, they were 0.20 V off. The measured values were interpolated or scaled from other doses, and the other elements and quantities are unchecked at this one. No measured shift was compared for Ge. No measured shift was compared for Lu.", "limits": "There is no silicon channel, gate metal or fixed charge, and the layer was put at the interface by hand. The potentials have no explicit long-range electrostatics. PET-MAD's energies favour large dipoles more than r²SCAN's do, so it probably exaggerates differences between layers. The slab's free faces can set its gap. The melt's height is fixed by an assumed volume for each oxide, which the added thickness mostly repeats.", "note": "This is one small glass. Its step scatters from glass to glass by 0.6 to 1.2 V, depending on the layer, so only the mean of many is a prediction. A state's shares are as the DFT code divides it among the atoms, and another division would give other shares.", "zero_of_the_shifts": "The blank only adds HfO₂ to HfO₂, which should shift nothing, yet its vacuum step lies 0.41 ± 0.05 V from that of the stack with no layer, for an unknown cause. So the zero of these shifts is unsure by about that much, and those from the blank were mostly more negative than the measured ones. This layer's mean shift is negative from the blank and positive from the stack with no layer, so the calculation doesn't show which way it moves a threshold.", "threshold_shift_of_all_cells_V": {"mean": -0.181, "standard_error": 0.082, "cells": 127, "mean_from_the_stack_with_no_layer": 0.219}, "r2SCAN": {"vacuum_step_hafnia_less_silica_eV": -1.658, "slab_gap_eV": 4.201, "highest_filled_state_shares": {"O": 0.94, "Si": 0.0, "Hf": 0.03, "Lu": 0.02, "Ge": 0.0}, "lowest_empty_state_shares": {"O": 0.6, "Si": 0.03, "Hf": 0.09, "Lu": 0.05, "Ge": 0.23}, "threshold_shift_V": -0.334, "largest_force_left_eV_per_angstrom": 0.073, "dopants": {"Ge": {"effective_coordination_number": 4.2, "oxygen_bond_angstrom": 1.778, "share_of_its_oxygens_on_Si": 0.33, "share_of_its_oxygens_on_Hf": 0.29}, "Lu": {"effective_coordination_number": 5.83, "oxygen_bond_angstrom": 2.236, "share_of_its_oxygens_on_Si": 0.31, "share_of_its_oxygens_on_Hf": 0.45}}, "Si_O_Si_bridges": 41, "oxygens_on_one_Si": 14, "O_O_bonds": 0}, "structure_from_the_learned_potentials": {"cell_angstrom": [10.5, 10.5, 31.0], "elements": "O O Si O Si Si Si O O O O Si O O O O O O O Si O Si O Si O Si Si O O Si O Si O O O O O Si O O Si O Si Si O O Si O O O O Si Si O O O Si O Si O O O O O O O O Si O Si Si O Hf O O Hf O Hf O O Hf O Hf O O O O O Hf Hf O O Hf O O O O Hf O O Hf O O O O O O O Hf Hf O O O O Hf O Hf O Hf Hf O O Hf Hf Hf O O Hf O O Hf O Hf O O O O Hf O Hf O O O O O O O Lu O O Lu Ge Ge O O Ge O O O Ge O Lu O O Lu O O O Lu O Lu O Ge O O O Ge", "tags": "011100011011011010010101011011011011110001000101111110110001100010011101221111111222212112211211212112111122122121222221122211212222211122112121111111111111111111111111111111111", "positions_angstrom": [[1.367, 3.552, 9.209], [0.084, 2.301, 11.133], [6.867, 4.912, 9.784], [6.601, 4.693, 13.089], [2.68, 0.043, 7.414], [1.785, 3.06, 7.713], [7.221, 2.867, 6.098], [4.243, 8.722, 13.237], [8.666, 8.669, 10.971], [1.906, 1.447, 7.646], [6.203, 9.791, 11.537], [3.636, 7.503, 12.332], [5.672, 4.278, 8.801], [8.248, 10.064, 13.977], [4.554, 6.212, 12.527], [3.459, 10.0, 8.76], [3.812, 0.522, 12.049], [0.466, 3.497, 6.788], [2.461, 7.602, 8.74], [3.048, 1.611, 15.589], [6.526, 1.433, 5.697], [0.816, 6.254, 12.282], [8.234, 2.994, 7.45], [7.627, 9.893, 10.736], [9.153, 5.465, 6.72], [6.182, 6.133, 12.461], [9.957, 1.011, 11.853], [6.089, 9.77, 6.931], [8.47, 0.729, 11.19], [4.975, 10.024, 12.592], [8.081, 5.749, 9.039], [10.29, 8.79, 10.881], [2.601, 2.786, 11.557], [5.876, 3.805, 6.311], [3.672, 0.047, 15.666], [0.285, 7.304, 11.167], [6.414, 6.073, 10.843], [1.271, 3.386, 10.836], [10.291, 7.312, 8.033], [7.688, 7.738, 7.508], [4.943, 3.433, 7.622], [10.095, 1.217, 13.489], [8.811, 6.591, 7.841], [9.366, 3.856, 6.568], [3.839, 0.305, 6.266], [3.728, 8.22, 10.873], [5.399, 0.698, 6.663], [1.019, 4.838, 11.494], [1.476, 1.338, 15.848], [6.818, 7.228, 13.425], [2.193, 6.998, 12.776], [8.959, 4.737, 16.98], [6.638, 3.316, 12.266], [5.242, 8.067, 8.721], [7.261, 3.639, 10.781], [0.045, 4.934, 16.359], [3.756, 8.474, 9.292], [8.5, 3.417, 5.178], [6.584, 8.789, 8.098], [5.134, 2.745, 12.134], [3.374, 2.217, 14.112], [1.533, 9.385, 7.118], [3.312, 3.668, 7.411], [7.314, 9.8, 9.147], [5.584, 0.304, 13.871], [0.505, 9.265, 9.51], [5.182, 1.82, 7.853], [9.813, 10.39, 14.398], [7.51, 2.305, 13.214], [3.704, 2.089, 12.493], [1.046, 8.33, 8.296], [0.221, 10.068, 11.793], [8.431, 9.673, 24.287], [4.933, 0.609, 25.814], [2.973, 4.618, 15.974], [2.008, 7.833, 18.564], [1.482, 6.839, 22.096], [3.162, 2.741, 21.769], [8.377, 9.399, 22.139], [10.096, 9.617, 20.324], [10.176, 2.865, 21.625], [10.178, 5.541, 24.006], [1.426, 4.422, 24.291], [3.181, 0.285, 24.003], [3.179, 5.532, 23.996], [8.368, 4.139, 22.1], [10.181, 0.29, 23.995], [8.637, 6.904, 21.604], [1.462, 5.504, 20.566], [6.681, 7.008, 25.388], [1.429, 0.607, 25.816], [5.169, 6.221, 16.476], [8.354, 0.168, 20.402], [1.426, 3.049, 25.765], [1.222, 10.207, 18.224], [3.182, 6.796, 20.068], [4.926, 3.051, 25.769], [8.278, 5.376, 20.276], [3.178, 3.007, 23.809], [1.497, 3.171, 18.003], [6.672, 2.791, 21.657], [8.428, 5.861, 25.822], [0.513, 7.31, 19.872], [4.922, 4.092, 22.09], [1.451, 4.128, 22.195], [1.431, 1.632, 21.748], [10.179, 8.264, 23.808], [6.68, 8.262, 23.804], [6.7, 7.977, 21.65], [10.18, 7.011, 25.393], [4.93, 5.859, 25.81], [4.893, 9.435, 22.069], [10.181, 3.014, 23.808], [6.759, 4.023, 20.04], [3.181, 7.006, 25.384], [3.18, 8.258, 23.8], [10.182, 1.757, 25.389], [6.682, 0.29, 23.997], [6.681, 1.755, 25.393], [4.978, 0.144, 20.321], [10.216, 1.6, 19.833], [8.431, 0.608, 25.815], [1.43, 9.672, 24.286], [3.18, 1.756, 25.393], [10.272, 8.108, 21.691], [4.523, 4.101, 18.363], [8.43, 8.303, 25.761], [3.246, 8.05, 21.734], [4.929, 8.3, 25.758], [8.432, 3.049, 25.763], [4.93, 4.418, 24.29], [6.681, 5.537, 23.999], [8.43, 4.424, 24.293], [5.202, 0.413, 18.201], [1.89, 5.756, 18.384], [1.054, 7.687, 16.792], [1.432, 8.301, 25.759], [4.931, 9.672, 24.287], [4.864, 1.578, 21.768], [1.345, 0.156, 20.313], [1.432, 5.86, 25.817], [1.47, 9.445, 22.088], [6.675, 3.01, 23.812], [10.228, 4.448, 20.327], [2.943, 4.007, 20.185], [7.156, 0.982, 15.962], [6.662, 9.429, 20.207], [1.663, 9.629, 16.141], [0.307, 9.126, 14.47], [3.707, 2.229, 16.94], [6.773, 7.104, 15.508], [7.138, 0.93, 14.188], [7.982, 9.937, 16.659], [8.524, 8.324, 16.24], [8.294, 0.303, 18.193], [4.708, 9.804, 16.962], [3.194, 1.537, 19.751], [3.103, 9.404, 20.081], [6.226, 9.096, 16.456], [3.191, 2.884, 18.587], [5.98, 3.489, 16.211], [10.378, 1.553, 17.62], [4.932, 6.916, 21.952], [3.474, 8.643, 17.338], [6.72, 2.233, 17.765], [6.644, 1.48, 19.993], [10.389, 6.134, 13.551], [8.763, 3.129, 17.261], [10.083, 7.052, 15.352], [8.747, 5.528, 18.354], [4.934, 5.42, 20.329], [8.463, 1.64, 21.791], [4.71, 4.587, 16.583], [6.662, 6.634, 20.097], [8.293, 5.628, 15.806], [9.642, 0.243, 16.015], [1.616, 4.71, 17.057]]}, "structure_after_r2SCAN": {"cell_angstrom": [10.5, 10.5, 31.0], "elements": "O O Si O Si Si Si O O O O Si O O O O O O O Si O Si O Si O Si Si O O Si O Si O O O O O Si O O Si O Si Si O O Si O O O O Si Si O O O Si O Si O O O O O O O O Si O Si Si O Hf O O Hf O Hf O O Hf O Hf O O O O O Hf Hf O O Hf O O O O Hf O O Hf O O O O O O O Hf Hf O O O O Hf O Hf O Hf Hf O O Hf Hf Hf O O Hf O O Hf O Hf O O O O Hf O Hf O O O O O O O Lu O O Lu Ge Ge O O Ge O O O Ge O Lu O O Lu O O O Lu O Lu O Ge O O O Ge", "tags": "011100011011011010010101011011011011110001000101111110110001100010011101221111111222212112211211212112111122122121222221122211212222211122112121111111111111111111111111111111111", "positions_angstrom": [[1.367, 3.552, 9.209], [0.086, 2.377, 11.111], [6.854, 4.941, 9.771], [6.651, 4.8, 13.068], [2.68, 0.043, 7.414], [1.785, 3.06, 7.713], [7.221, 2.867, 6.098], [4.245, 8.815, 13.228], [8.668, 8.722, 10.991], [1.906, 1.447, 7.646], [6.204, 9.859, 11.521], [3.653, 7.57, 12.344], [5.672, 4.278, 8.801], [8.262, 10.146, 13.922], [4.581, 6.291, 12.566], [3.459, 10.0, 8.76], [3.839, 0.618, 12.029], [0.466, 3.497, 6.788], [2.461, 7.602, 8.74], [3.07, 1.775, 15.513], [6.526, 1.433, 5.697], [0.836, 6.305, 12.271], [8.234, 2.994, 7.45], [7.627, 9.937, 10.728], [9.153, 5.465, 6.72], [6.202, 6.221, 12.423], [9.955, 1.082, 11.804], [6.089, 9.77, 6.931], [8.468, 0.786, 11.149], [4.988, 10.112, 12.578], [8.081, 5.749, 9.039], [10.287, 8.836, 10.886], [2.63, 2.86, 11.5], [5.876, 3.805, 6.311], [3.698, 0.22, 15.584], [0.29, 7.358, 11.174], [6.363, 6.113, 10.798], [1.281, 3.445, 10.827], [10.291, 7.312, 8.033], [7.688, 7.738, 7.508], [4.943, 3.433, 7.622], [10.098, 1.31, 13.431], [8.811, 6.591, 7.841], [9.366, 3.856, 6.568], [3.839, 0.305, 6.266], [3.738, 8.25, 10.872], [5.399, 0.698, 6.663], [1.045, 4.9, 11.474], [1.499, 1.501, 15.765], [6.859, 7.36, 13.319], [2.21, 7.052, 12.77], [9.031, 4.889, 16.863], [6.67, 3.418, 12.254], [5.242, 8.067, 8.721], [7.292, 3.705, 10.771], [0.111, 5.081, 16.249], [3.756, 8.474, 9.292], [8.5, 3.417, 5.178], [6.584, 8.789, 8.098], [5.165, 2.856, 12.117], [3.395, 2.368, 14.044], [1.533, 9.385, 7.118], [3.312, 3.668, 7.411], [7.314, 9.8, 9.147], [5.615, 0.405, 13.841], [0.505, 9.265, 9.51], [5.182, 1.82, 7.853], [9.826, 10.483, 14.33], [7.553, 2.405, 13.176], [3.736, 2.191, 12.443], [1.046, 8.33, 8.296], [0.224, 10.141, 11.757], [8.51, 9.861, 24.154], [5.012, 0.797, 25.681], [3.041, 4.798, 15.858], [2.074, 7.992, 18.457], [1.564, 7.02, 21.979], [3.241, 2.919, 21.647], [8.449, 9.588, 22.012], [10.171, 9.799, 20.213], [10.255, 3.042, 21.496], [10.257, 5.729, 23.872], [1.505, 4.61, 24.158], [3.26, 0.473, 23.869], [3.258, 5.72, 23.863], [8.435, 4.335, 21.97], [10.26, 0.478, 23.861], [8.714, 7.093, 21.483], [1.538, 5.673, 20.448], [6.759, 7.196, 25.254], [1.507, 0.795, 25.682], [5.255, 6.372, 16.417], [8.431, 0.35, 20.293], [1.505, 3.237, 25.632], [1.272, 10.374, 18.123], [3.255, 6.964, 19.949], [5.004, 3.239, 25.636], [8.36, 5.563, 20.152], [3.257, 3.195, 23.676], [1.548, 3.348, 17.9], [6.748, 2.983, 21.526], [8.506, 6.049, 25.688], [0.582, 7.478, 19.762], [5.005, 4.284, 21.955], [1.536, 4.316, 22.071], [1.511, 1.818, 21.628], [10.258, 8.452, 23.675], [6.758, 8.45, 23.671], [6.787, 8.162, 21.517], [10.259, 7.199, 25.26], [5.009, 6.047, 25.677], [4.965, 9.624, 21.945], [10.26, 3.202, 23.674], [6.854, 4.2, 19.892], [3.259, 7.194, 25.25], [3.259, 8.446, 23.667], [10.26, 1.945, 25.256], [6.76, 0.478, 23.864], [6.76, 1.943, 25.259], [5.049, 0.326, 20.206], [10.293, 1.785, 19.723], [8.51, 0.795, 25.682], [1.508, 9.86, 24.153], [3.259, 1.944, 25.26], [10.355, 8.284, 21.564], [4.591, 4.267, 18.245], [8.508, 8.491, 25.627], [3.327, 8.227, 21.608], [5.008, 8.488, 25.625], [8.511, 3.237, 25.629], [5.008, 4.606, 24.157], [6.76, 5.725, 23.866], [8.509, 4.612, 24.159], [5.262, 0.586, 18.09], [1.967, 5.919, 18.268], [1.117, 7.838, 16.699], [1.511, 8.489, 25.626], [5.01, 9.86, 24.153], [4.936, 1.761, 21.653], [1.418, 0.333, 20.198], [1.511, 6.048, 25.683], [1.548, 9.631, 21.962], [6.754, 3.198, 23.678], [10.304, 4.63, 20.215], [3.013, 4.18, 20.062], [7.225, 1.127, 15.895], [6.734, 9.612, 20.084], [1.698, 9.782, 16.044], [0.331, 9.229, 14.389], [3.73, 2.407, 16.845], [6.824, 7.273, 15.417], [7.172, 1.03, 14.134], [8.033, 10.079, 16.604], [8.569, 8.458, 16.207], [8.374, 0.47, 18.115], [4.753, 9.981, 16.856], [3.27, 1.713, 19.636], [3.174, 9.582, 19.965], [6.271, 9.262, 16.369], [3.248, 3.066, 18.482], [6.019, 3.617, 16.087], [10.444, 1.715, 17.51], [5.018, 7.105, 21.816], [3.527, 8.811, 17.234], [6.784, 2.412, 17.668], [6.709, 1.66, 19.888], [10.404, 6.187, 13.531], [8.819, 3.289, 17.148], [10.13, 7.198, 15.295], [8.85, 5.685, 18.236], [5.021, 5.605, 20.19], [8.54, 1.836, 21.671], [4.773, 4.738, 16.464], [6.752, 6.826, 19.96], [8.337, 5.779, 15.71], [9.692, 0.359, 15.938], [1.684, 4.875, 16.939]]}, "run_times": ["melt and quench of 2 cells with the learned potential PET-MAD, 64 runs (177 atoms): 4,263 to 6,006 s each on 4 vCPUs (AMD EPYC).", "r²SCAN relaxation, 127 runs (177 atoms): 154 to 1,325 s each on 16 vCPUs (AMD EPYC, Intel Xeon).", "HSE06 single point, 4 runs (177 atoms): 616 to 988 s each on 16 vCPUs (AMD EPYC, Intel Xeon).", "r²SCAN relaxation (177 atoms): 655 s on 16 vCPUs (Intel Xeon)."]}